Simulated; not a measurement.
{"formula": "NbS4", "space_group": "C2/c", "property": "lattice thermal conductivity", "of": {"temperature_K": 300}, "method": {"name": "the phonons' Boltzmann equation with three-phonon, four-phonon and isotope scattering, and wave-like tunnelling between branches, on forces from r²SCAN+rVV10", "program": "The DFT code, phono3py 4.13 and FourPhonon 1.3, with our own scripts for the force constants", "known_error": "In our test of r²SCAN+rVV10 near 300 K on 14 crystals of layers or chains, and none of molecules, it was typically a factor of 1.4 from the measured value, and mostly too high."}, "notes": ["The conductivity is a mean over directions, for the perfect lattice as it is at 0 K, whether or not that survives to this temperature.", "The force constants were fitted to the forces in 70 randomly displaced supercells, with Born charges found by perturbation theory with r²SCAN.", "Across weak bonds the value is the least sure: in three layered crystals, other random supercells moved it by 11 to 24%, and the ratio of the best direction to the worst by up to 37%.", "The strongest bonds set the cubic forces' share, which says little of a loosely held atom.", "The carriers' medians are weighted by the heat that each mode carries, and that of the free path needn't be the product of the other two. These medians follow whichever modes still carry the heat, so more scattering can raise them.", "The carriers' speed along a direction is only its part that way, and the figures that name no direction are of the mean.", "Branches are counted from the lowest at each wavevector.", "The phonons' mesh has 350 wavevectors, and a listed mode's share of the heat is that of all its equivalent wavevectors together. The modes nearest Γ also stand for the longer waves that the mesh misses, so their shares, and those of the lowest frequencies, depend on the mesh.", "Tunnelling between branches is in the conductivity, and is left out of the shares of the heat and of the medians.", "The grains' walls are taken to scatter every phonon. The values by axis within one grain have the bulk crystal's tunnelling.", "An element's sites are numbered in the order in which the structure lists them.", "Wavevectors q are in the reciprocal axes of the conventional cell."], "caution": "The crystal's structure or ground state is in some doubt; see the notes after the results.", "structure": {"cell": {"a": 13.261, "b": 10.491, "c": 7.012, "beta": 112.78}, "sites": [["Nb", "8f", 0.133, 0.2516, 0.3828], ["S", "8f", 0.0114, 0.1539, 0.019], ["S", "8f", 0.03, 0.3488, 0.0361], ["S", "8f", 0.2265, 0.3099, 0.7564], ["S", "8f", 0.2474, 0.4407, 0.5558]], "relaxed_in": "r²SCAN+rVV10", "starting_structure": "a guess, made by putting other elements into another crystal's structure, and relaxing or resizing it with learned potentials"}, "values": {"conductivity_W_per_m_K": 6.1, "conductivity_by_axis_W_per_m_K": {"a": 12, "b": 1.0, "c": 1.4}, "principal_conductivities_W_per_m_K": [0.96, 1.0, 16], "isotopically_pure_conductivity_W_per_m_K": 6.1, "conductivity_in_100_nm_grains_W_per_m_K": 4.1, "conductivity_by_axis_within_one_100_nm_grain_W_per_m_K": {"a": 8.1, "b": 0.75, "c": 0.95}, "frequency_below_which_heat_is_carried_in_100_nm_grains_cm-1": {"50%": 76, "90%": 138}, "percent_of_heat_by_the_lowest_three_branches_in_100_nm_grains": 37, "lattice_thermal_diffusivity_mm2_per_s": 3.9, "isochoric_heat_capacity_MJ_per_m3_K": 1.58, "heat_carriers": {"median_free_path_nm": 39, "median_speed_km_per_s": 3.2, "median_lifetime_ps": 12, "percent_of_heat_capacity_that_carries_half_the_heat": 1.8}, "heat_carriers_along_the_best_direction": {"median_speed_km_per_s": 3.4, "median_lifetime_ps": 11, "percent_of_heat_capacity_that_carries_half_the_heat": 1.4}, "heat_carriers_along_the_worst_direction": {"median_speed_km_per_s": 1.2, "median_lifetime_ps": 16, "percent_of_heat_capacity_that_carries_half_the_heat": 0.45}, "frequency_below_which_heat_is_carried_cm-1": {"50%": 52, "90%": 130}, "percent_of_heat_by_frequency_cm-1": {"0 to 20": 10, "20 to 40": 31, "40 to 60": 13, "60 to 80": 6, "80 to 100": 14, "100 to 120": 11, "120 to 140": 8, "140 to 160": 2, "160 to 180": 1, "over 180": 4}, "percent_of_heat_by_branch": {"1": 20, "2": 14, "3": 14, "4": 4, "5": 3, "6": 3, "7 to 60": 41}, "modes_that_carry_the_most_heat": [{"branch": 3, "at": "q = (1/5, 1/5, 0)", "equivalent_wavevectors": 4, "frequency_cm-1": 36, "speed_km_per_s": 6.1, "lifetime_ps": 44, "percent_of_heat": 4.5}, {"branch": 1, "at": "q = (1/5, 0, −1/7)", "equivalent_wavevectors": 2, "frequency_cm-1": 13, "speed_km_per_s": 5.2, "lifetime_ps": 56, "percent_of_heat": 2.7}, {"branch": 3, "at": "q = (0, 0, 1/7)", "equivalent_wavevectors": 2, "frequency_cm-1": 27, "speed_km_per_s": 5.5, "lifetime_ps": 49, "percent_of_heat": 2.6}, {"branch": 2, "at": "q = (0, 2/5, 1/7)", "equivalent_wavevectors": 4, "frequency_cm-1": 28, "speed_km_per_s": 5.1, "lifetime_ps": 35, "percent_of_heat": 2.0}, {"branch": 3, "at": "q = (1/5, 0, 0)", "equivalent_wavevectors": 2, "frequency_cm-1": 35, "speed_km_per_s": 6.4, "lifetime_ps": 18, "percent_of_heat": 1.0}, {"branch": 2, "at": "q = (0, 1/5, 1/7)", "equivalent_wavevectors": 4, "frequency_cm-1": 24, "speed_km_per_s": 3.2, "lifetime_ps": 32, "percent_of_heat": 0.9}, {"branch": 1, "at": "q = (1/5, 0, −2/7)", "equivalent_wavevectors": 2, "frequency_cm-1": 18, "speed_km_per_s": 4.2, "lifetime_ps": 43, "percent_of_heat": 0.9}, {"branch": 3, "at": "q = (0, 1/5, 1/7)", "equivalent_wavevectors": 4, "frequency_cm-1": 29, "speed_km_per_s": 3.6, "lifetime_ps": 23, "percent_of_heat": 0.8}], "heat_capacity_weighted_anharmonic_linewidth_percent_of_frequency": 0.95, "cubic_forces_at_classical_thermal_displacements_percent_of_harmonic": 16, "four_phonon_percent_of_heat_carrying_phonons_scattering": 12, "tunnelling_percent_of_conductivity": 3}, "ground_state": {"method": "r²SCAN+rVV10", "program": "dft", "energy_above_hull_meV_per_atom": 16, "magnetic_order": "none"}, "notes_on_the_results": {"notes": ["The direction of the lowest principal value lies 9° from c.", "The conductivity would be 17% higher without four-phonon scattering, and 2% lower in the relaxation-time approximation.", "Our own correction for the longest sound waves, which phono3py's mesh samples poorly, gives 8% of the conductivity.", "Tunnelling isn't calculated again for the mean values without four-phonon scattering, with one isotope of each element and in grains, but is held at 0.17 W/(m K).", "By the fitted force constants, the lowest optical mode at Γ is 45 cm⁻¹, with 99% of its kinetic energy on S (30% on S3 and 27% on S4); and the lowest mode of the waves that double the cell, at q = (1/2, 1/2, 1/2), is 18 cm⁻¹, moving the atoms mostly along a, with 57% of its kinetic energy on S (17% on S1 and 15% on S4) and 43% on Nb. Under 40 cm⁻¹ the fit can be off by tens of cm⁻¹, and can hide a weak instability.", "A separate calculation of its harmonic spectrum, by frozen waves, found no imaginary mode at its own wavevectors.", "The remaining notes are on the crystal's structure and ground state.", "Learned potentials relaxed some other structures of this formula and put them higher, and DFT didn't calculate them, so one may still be lower.", "At its size, the gap in r²SCAN+rVV10 is typically 20 to 40% too narrow, by our tests, and can be under half the real one."]}, "run_times": {"this_property": ["Drawing of randomly displaced supercells: 2 s on 4 vCPUs (AMD EPYC).", "r²SCAN+rVV10 single point, 74 runs: from 9 s (60 atoms, 6 k-points) to 64 s (100 atoms, 12 k-points) on 16 vCPUs (AMD EPYC), summing to 24 min.", "r²SCAN DFPT permittivity and Born charges with their ground state (20 atoms, 60 k-points, further k-points of its own for the field's response): 86 s on 16 vCPUs (AMD EPYC).", "phono3py and FourPhonon, phonon Boltzmann transport with three-phonon scattering and randomly sampled four-phonon processes, after a fit of force constants to given forces (20 atoms, 350 three-phonon q-points): 6.6 min on 16 vCPUs (AMD EPYC).", "Together these used 8.6 vCPU-hours."]}}